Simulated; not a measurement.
{"formula": "PaOsPO", "space_group": "P4/nmm", "property": "effective masses", "method": {"name": "r²SCAN without spin–orbit coupling or phonons, as the bare bands' conductivity masses, averaged over each edge's carriers at 300 K", "program": "The DFT code and BoltzTraP2 26.3.1", "known_error": "Our tests don't cover masses that fail their checks, or that are from a gap under 0.1 eV."}, "notes": ["Carrier masses, by BoltzTraP2 on the DFT code's bands in r²SCAN without spin–orbit coupling, whose gap is 0.06 eV. They are averaged over the carriers in all of a band edge's valleys at 300 K, with one relaxation time. The figures in these notes are only a guide, and aren't given as values.", "Values are capped at 50 mₑ. A heavier mass is only rough, and the interpolation's noise can make it far too light.", "In reality an actinide's 5f bands are much changed by spin–orbit coupling and by correlation, which are left out, so the figures for any edge that is made of them are only a rough guide.", "The remaining notes are on the crystal's structure and ground state.", "Few compounds of Pa have been made, so a missing competing phase is likelier than usual."], "caution": "Some of these results are doubtful; see the notes after them.", "structure": {"origin_choice": 2, "cell": {"a": 3.966, "c": 7.681}, "sites": [["Pa", "2c", 0.25, 0.25, 0.3301], ["Os", "2a", 0.75, 0.25, 0], ["P", "2c", 0.25, 0.25, 0.8384], ["O", "2b", 0.75, 0.25, 0.5]], "relaxed_in": "r²SCAN", "starting_structure": "a calculated one from the Alexandria database"}, "values": {"electron_mass_mₑ": null, "hole_mass_mₑ": null}, "ground_state": {"method": "r²SCAN", "program": "dft", "energy_above_hull_meV_per_atom": 0, "magnetic_order": "none"}, "notes_on_the_results": {"notes": ["Electrons, whose edge lies at Z: 1.35 mₑ in the ab plane and 2.00 along c, with a harmonic mean of 1.51. Their density-of-states mass, with all bands and valleys, is 4.78 mₑ. Two bands meet at the edge, to within 5 meV.", "Holes, whose edge lies at Z: 0.31 mₑ in the ab plane and over 89 along c, with a harmonic mean of 0.46. Their density-of-states mass, with all bands and valleys, is 1.30 mₑ. At the edge's own wavevector, the next band lies 0.28 eV lower. Among the states within 0.1 eV of the edge, that vertical distance falls to about 0.14 eV.", "With a gap under 0.1 eV the masses are unsure, since a slight error in the levels could close it, or change a light mass greatly.", "The remaining notes are on the crystal's structure and ground state.", "In r²SCAN, a gap as narrow as this crystal's is often half the real one, or less.", "Spin–orbit coupling takes the ground state's density of states at the Fermi level from 0.00 to 0.08 per eV per atom."]}, "run_times": {"this_property": ["r²SCAN single point with band energies, 2 runs (8 atoms, 384 k-points): 10 s (bands at 56 k-points) and 14 s (bands at 2 k-points) on 4 vCPUs.", "r²SCAN single point with band energies, 5 runs (8 atoms, 384 k-points): from 5 s (bands at 237 k-points) to 11 s (bands at 320 k-points) on 16 vCPUs (AMD EPYC), summing to 35 s.", "BoltzTraP2, band interpolation and Boltzmann transport (8 atoms, 8 bands, 769 irreducible k-points): 27 s on 4 vCPUs (Intel Xeon).", "Together these used 13 vCPU-minutes."]}}